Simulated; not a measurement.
{"formula": "Na2CuFeO4", "space_group": "P2/m", "property": "Bader charges", "method": {"name": "r²SCAN+U (U = 3 eV on Cu and 2.5 eV on Fe), with Bader's analysis of the density", "program": "our DFT code", "known_error": "In our tests on over 100 crystals, our DFT code's and VASP's mean charges of an element differed by 0.01 e in the median, and by about 0.3 e at most, in perchlorates, where our DFT code's match a calculation with all the electrons."}, "notes": ["Sites are numbered by element in the order of the structure's list, and are given only where an element's atoms differ by 0.05 e or more.", "A Bader charge is not an oxidation state: in a salt it's usually smaller, and in an alloy it also counts how the atoms share the space.", "Our own script averages the atoms' charges, and gives any maximum of the density on a bond between two like atoms of a non-metal or metalloid to those atoms.", "The remaining notes are on the crystal's structure and ground state.", "In our tests on ten oxides and oxychlorides of divalent Cu, the gap in r²SCAN with a U missed measured ones by 0.4 eV on average, and was from 1.0 too narrow to 0.4 too wide.", "r²SCAN+U can choose the wrong magnetic order, or give one to a crystal that really has none.", "Where Cu is beyond divalent, the gap and the moments can be false: r²SCAN with a U gave both to LaCuO₃, whose films are paramagnetic metals (Wang et al., arXiv:2504.07369, 2025)."], "values": {"mean_charges_e": {"Na": 0.86, "Cu": 1.37, "Fe": 1.88, "O": -1.24}, "charges_of_unlike_sites_e": {"O1": -1.2, "O2": -1.28}, "mean_basin_volumes_Å3": {"Na": 7.5, "Cu": 8.1, "Fe": 7.6, "O": 13.0}}, "structure": {"cell": {"a": 5.186, "b": 3.004, "c": 5.589, "beta": 108.19}, "sites": [["Na", "1a", 0, 0, 0], ["Na", "1e", 0.5, 0.5, 0], ["Cu", "1f", 0, 0.5, 0.5], ["Fe", "1g", 0.5, 0, 0.5], ["O", "2m", 0.2319, 0, 0.7016], ["O", "2n", 0.2646, 0.5, 0.2952]], "relaxed_in": "r²SCAN+U (U = 3 eV on Cu and 2.5 eV on Fe)", "starting_structure": "a calculated one, made by putting other elements into a structure from the Materials Project or the Crystallography Open Database and relaxing it with the learned potential PET-OMat"}, "ground_state": {"method": "r²SCAN+U", "program": "our DFT code", "energy_above_hull_meV_per_atom": 27, "magnetic_order": "antiferromagnetic"}, "run_times": {"this_property": ["Our DFT code, r²SCAN+U single point with Bader charges (16 atoms, 240 k-points, spin-polarised): 26 s on 16 vCPUs (Intel Xeon)."]}}